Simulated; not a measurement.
{"series": "Core levels of the products of the adsorption of fluorinating gases on bare β-Si₃N₄(0001)", "what_changes": "the gas", "about": "These values are gathered from the members' own records, and the series may have further members that aren't given here. A pair of members is compared in the methods that have both. The methods disagree on it if two put it in opposite orders, each by more than any stated margin, and it's otherwise too close to tell if one is within that margin. Signs are counted likewise. A percentage is null where the mean size is within the margin. Agreement between methods doesn't show that they're right.", "quantities": [{"quantity": "F 1s binding energy from the clean face's vacuum level, in eV", "methods_and_checks": ["Plane-wave PAW DFT in VASP 6.6.1, as the difference of total energies with and without a core hole, corrected on a surface for the hole's periodic images. Each functional takes the same structure, which r²SCAN+rVV10 in our DFT code relaxed, mostly from a learned potential's proposal. Each element's binding energies are tied to one measured line, so the functionals' agreement on their size shows little, and it's their changes between members that test them. The runs have a frozen core, and on our test molecules r²SCAN's 2p shifts of Al, Si, P and S were on average 6 to 7% larger than all-electron PySCF's, by up to 0.6 eV, and some metals' were off by as large a share or more. A small shift whose initial- and final-state parts nearly cancel can be off by a larger one. A member with unlike atoms of an element gives the sort that its note names. Unless the quantity names an element, that atom can be of another element from one member to the next, as the one that binds comes first. Outside metals each face has its own zero, its vacuum level, so a change of binding energy between faces includes that of their potentials, and spectra wouldn't show it as it stands. Members can differ in their site and coverage, and their own records have the known errors."], "members": [{"member": "HF", "note": "1s of F, bonded to Si of the surface; its sort is unchecked against measurements", "r²SCAN": 691.62, "HSE06": 691.53, "PBEsol": 691.62}, {"member": "F2", "note": "1s of F, bonded to Si of the surface; its sort is unchecked against measurements", "HSE06": 691.25, "PBEsol": 690.94}, {"member": "NF3", "note": "1s of F, bonded to Si of the surface; its sort is unchecked against measurements", "r²SCAN": 691.51, "HSE06": 691.43, "PBEsol": 691.5}, {"member": "SF6", "note": "1s of F, bonded to Si of the surface; the mean of 1 at 691.26 and 3 at 691.52 in r²SCAN; its sort is unchecked against measurements", "r²SCAN": 691.45, "HSE06": 691.32, "PBEsol": 691.42}, {"member": "ClF3", "note": "1s of F, bonded to Si of the surface; its sort is unchecked against measurements", "r²SCAN": 691.36, "HSE06": 691.52, "PBEsol": 691.16}, {"member": "XeF2", "note": "1s of F, bonded to Si of the surface; its sort is unchecked against measurements", "HSE06": 691.32, "PBEsol": 690.99}]}, {"quantity": "shift of the named atom's line from the free molecule's, in eV", "methods_and_checks": ["Plane-wave PAW DFT in VASP 6.6.1, as the difference of total energies with and without a core hole, corrected on a surface for the hole's periodic images. Each functional takes the same structure, which r²SCAN+rVV10 in our DFT code relaxed, mostly from a learned potential's proposal. Each element's binding energies are tied to one measured line, so the functionals' agreement on their size shows little, and it's their changes between members that test them. The runs have a frozen core, and on our test molecules r²SCAN's 2p shifts of Al, Si, P and S were on average 6 to 7% larger than all-electron PySCF's, by up to 0.6 eV, and some metals' were off by as large a share or more. A small shift whose initial- and final-state parts nearly cancel can be off by a larger one. A member with unlike atoms of an element gives the sort that its note names. Unless the quantity names an element, that atom can be of another element from one member to the next, as the one that binds comes first. Outside metals each face has its own zero, its vacuum level, so a change of binding energy between faces includes that of their potentials, and spectra wouldn't show it as it stands. Members can differ in their site and coverage, and their own records have the known errors."], "members": [{"member": "HF", "note": "1s of F, bonded to Si of the surface; counted from free HF's F bonded to H; its sort is unchecked against measurements", "r²SCAN": -2.69, "HSE06": -2.78, "PBEsol": -2.69}, {"member": "F2", "note": "1s of F, bonded to Si of the surface; counted from free F2's F bonded to F; its sort is unchecked against measurements", "r²SCAN": -5.62, "HSE06": -5.48, "PBEsol": -5.9}, {"member": "NF3", "note": "1s of F, bonded to Si of the surface; counted from free NF3's F bonded to N; its sort is unchecked against measurements", "r²SCAN": -3.29, "HSE06": -3.42, "PBEsol": -3.27}, {"member": "SF6", "note": "2p3/2 of S in F2S, bonded to 2 F, and to 2 N of the surface; counted from free SF6's S bonded to 6 F; its sort is unchecked against measurements", "r²SCAN": -5.17, "HSE06": -5.21, "PBEsol": -5.07}, {"member": "ClF3", "note": "2p3/2 of Cl, bonded to N of the surface; counted from free ClF3's Cl bonded to 3 F; its own record has a doubt; its sort is unchecked against measurements. Its energy was slow to settle, probably as electrons drifted into a level that the hole pulls down, so every functional's value may include some or all of that transfer.", "r²SCAN": -6.55, "HSE06": -6.74, "PBEsol": -6.36}, {"member": "XeF2", "note": "3d5/2 of Xe, bonded to Si of the surface; counted from free XeF2's Xe bonded to 2 F; its sort is unchecked against measurements", "r²SCAN": -3.47, "HSE06": -3.68, "PBEsol": -3.41}], "agreement": {"margin": 0.1, "all methods": {"on_each_member's_sign": {"agree": 6, "disagree": 0}, "on_each_pair's_order": {"agree": 15, "disagree": 0}}, "HSE06 against r²SCAN": {"on_each_member's_sign": {"agree": 6, "disagree": 0}, "on_each_pair's_order": {"agree": 15, "disagree": 0}, "mean_difference": -0.0867, "mean_absolute_difference_as_percent_of_the_mean_size": 3.0, "mean_absolute_difference_in_changes_between_members_as_percent_of_their_mean_size": 8.0}, "PBEsol against r²SCAN": {"on_each_member's_sign": {"agree": 6, "disagree": 0}, "on_each_pair's_order": {"agree": 15, "disagree": 0}, "mean_difference": 0.015, "mean_absolute_difference_as_percent_of_the_mean_size": 2.4, "mean_absolute_difference_in_changes_between_members_as_percent_of_their_mean_size": 9.6}}}, {"quantity": "shift from the substrate's own line, of a surface atom that the species has changed, in eV", "methods_and_checks": ["Plane-wave PAW DFT in VASP 6.6.1, as the difference of total energies with and without a core hole, corrected on a surface for the hole's periodic images. Each functional takes the same structure, which r²SCAN+rVV10 in our DFT code relaxed, mostly from a learned potential's proposal. Each element's binding energies are tied to one measured line, so the functionals' agreement on their size shows little, and it's their changes between members that test them. The runs have a frozen core, and on our test molecules r²SCAN's 2p shifts of Al, Si, P and S were on average 6 to 7% larger than all-electron PySCF's, by up to 0.6 eV, and some metals' were off by as large a share or more. A small shift whose initial- and final-state parts nearly cancel can be off by a larger one. A member with unlike atoms of an element gives the sort that its note names. Unless the quantity names an element, that atom can be of another element from one member to the next, as the one that binds comes first. Outside metals each face has its own zero, its vacuum level, so a change of binding energy between faces includes that of their potentials, and spectra wouldn't show it as it stands. Members can differ in their site and coverage, and their own records have the known errors."], "members": [{"member": "HF", "note": "2p3/2 of surface Si bonded to 3 N, and to F of the species; its sort is unchecked against measurements", "r²SCAN": 1.0, "HSE06": 1.03, "PBEsol": 0.94}, {"member": "F2", "note": "2p3/2 of surface Si bonded to 3 N, and to F of the species; its own record has a doubt; its sort is unchecked against measurements", "HSE06": 0.47, "PBEsol": -0.15}, {"member": "NF3", "note": "2p3/2 of surface Si bonded to 3 N, and to F of the species; its sort is unchecked against measurements", "r²SCAN": 0.54, "HSE06": 0.56, "PBEsol": 0.51}, {"member": "SF6", "note": "2p3/2 of surface Si bonded to 3 N, and to F of the species; the mean of 3 at 0.55 and 1 at 1.28 in r²SCAN; its sort is unchecked against measurements", "r²SCAN": 0.73, "HSE06": 0.76, "PBEsol": 0.69}, {"member": "ClF3", "note": "2p3/2 of surface Si bonded to 3 N, and to F of the species; its own record has a doubt; its sort is unchecked against measurements", "HSE06": 0.58, "PBEsol": -0.05}, {"member": "XeF2", "note": "2p3/2 of surface Si bonded to 3 N, and to F of the species; its own record has a doubt; its sort is unchecked against measurements", "HSE06": 0.5}]}]}